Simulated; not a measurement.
{"formula": "Zn3Mn3(AsO4)4", "space_group": "P2_1/c", "property": "relaxed structure and formation energy", "method": {"name": "r²SCAN+U (U = 1.7 eV on Mn)", "program": "dft", "known_error": "On oxides and halides with a U in our tests, it missed measured formation enthalpies by 0.03 eV per atom and volumes by 1% on average. Its competing phases and elements may have used any of our builds. Put on one zero, their energies agreed within 0.13 meV per atom in nine of ten, but about one magnetic run in fifty ended in another state."}, "notes": ["The hull is built from a list of measured and predicted phases of these elements, in the same method. Most of those were relaxed by a learned potential and then loosely by DFT, which in a few left the potential's cell as it was.", "The energies of the metals with a U, and of O₂, F₂ and Cl₂, each have a shift that is fitted to measured formation enthalpies.", "A label such as Zn1 counts that element's sites, in the structure's order.", "The formation energy is relative to hcp Zn, Mn's fitted energy, black As (not its usual form) and O₂'s fitted energy.", "Its gap is called direct or indirect in the zone of the magnetic cell, which is twice as large as the crystal's primitive cell and folds its bands.", "In our tests on oxides of divalent Mn or Ni, the gap in r²SCAN with a U was mostly too narrow, by up to 1.8 eV.", "r²SCAN+U can choose the wrong magnetic order, or give one to a crystal that really has none."], "structure": {"cell": {"a": 8.439, "b": 5.286, "c": 15.87, "beta": 109.5}, "sites": [["Zn", "2a", 0, 0, 0], ["Zn", "4e", 0.2867, 0.0887, 0.2774], ["Mn", "2d", 0.5, 0, 0.5], ["Mn", "4e", 0.2118, 0.5317, 0.3775], ["As", "4e", 0.0323, -0.0017, 0.6437], ["As", "4e", 0.4149, 0.5201, 0.6084], ["O", "4e", 0.0089, 0.6838, 0.6224], ["O", "4e", 0.0822, 0.1807, 0.5713], ["O", "4e", 0.1579, 0.5862, 0.8462], ["O", "4e", 0.1787, 0.0686, 0.745], ["O", "4e", 0.2532, 0.5935, 0.5151], ["O", "4e", 0.3831, 0.5845, 0.7037], ["O", "4e", 0.4266, 0.2291, 0.8943], ["O", "4e", 0.4942, 0.7416, 0.8985]], "relaxed_in": "r²SCAN+U (U = 1.7 eV on Mn)", "before_relaxation": {"source": "a calculated one from the Materials Project", "space_group": "P2_1/c", "cell": {"a": 8.718, "b": 5.305, "c": 16.337, "beta": 111.54}, "sites": [["Zn", "2a", 0, 0, 0], ["Zn", "4e", 0.3043, 0.0516, 0.2838], ["Mn", "2d", 0.5, 0, 0.5], ["Mn", "4e", 0.1993, 0.5003, 0.3763], ["As", "4e", 0.0312, 0.0197, 0.6475], ["As", "4e", 0.4168, 0.5001, 0.6085], ["O", "4e", 0.0213, 0.698, 0.6312], ["O", "4e", 0.0765, 0.1893, 0.5716], ["O", "4e", 0.1642, 0.6046, 0.8507], ["O", "4e", 0.1778, 0.1083, 0.7485], ["O", "4e", 0.2493, 0.5552, 0.5133], ["O", "4e", 0.3948, 0.5891, 0.7027], ["O", "4e", 0.4306, 0.2086, 0.9013], ["O", "4e", 0.4988, 0.7062, 0.8917]]}}, "values": {"formation_energy_eV_per_atom": -1.683, "energy_above_hull_meV_per_atom": 37, "band_gap_eV": 2.11, "gap_is_direct": true, "least_direct_gap_eV": 2.11, "density_g_per_cm3": 4.56, "volume_Å3_per_atom": 12.83, "magnetic_order": "antiferromagnetic", "kind_of_order_is_decided_in_this_method": true, "net_moment_μB_per_formula_unit": 0.0, "dimensions_of_bonding": 3, "is_polar": false, "nearest_neighbours_Å": {"As–O": 1.66, "Zn–O": 1.87, "Mn–O": 2.04}, "neighbours": {"Zn1": "6 O (2 at 2.02, 2 at 2.13 and 2 at 2.15 Å) [ZnO₆ octahedron, angles 86 to 94°]", "Zn2": "4 O at 1.87 to 2.07 Å [ZnO₄, with angles of 83 to 123°; 1 more O at 2.75 Å]", "Mn1": "4 O (2 at 2.04 and 2 at 2.13 Å) [MnO₄ square, angles 83 to 97°]", "Mn2": "6 O (5 at 2.09 to 2.22 and 1 at 2.59 Å)", "As1 and As2": "4 O at 1.66 to 1.75 Å [AsO₄ tetrahedron, angles 101 to 118°]", "O1, O3, O4 and O5": "1 As at 1.69 to 1.73 Å, 1 Zn at 2.01 to 2.15 Å and 1 Mn at 2.09 to 2.18 Å", "O2 and O6": "1 As at 1.66 Å and 1 Zn at 1.87 to 2.02 Å (As–O–Zn 135 to 139°)", "O7": "1 As at 1.75 Å, 1 Zn at 2.07 Å and 2 Mn at 2.13 and 2.22 Å", "O8": "1 As at 1.68 Å and 2 Mn at 2.04 and 2.59 Å"}, "shortest_distances_of_other_pairs_Å": {"Zn–Mn": 3.01, "Mn–Mn": 3.56}, "lowest_mixture_of_other_formulas": [{"formula": "Mn3(AsO4)2", "space_group": "P2_1/c", "share_of_atoms": 0.5, "formation_energy_eV_per_atom": -1.819}, {"formula": "Zn3(AsO4)2", "space_group": "P2_1/c", "share_of_atoms": 0.5, "formation_energy_eV_per_atom": -1.62, "structure_is_from": "the Materials Project"}], "energy_above_that_mixture_meV_per_atom": 37}, "notes_on_the_results": {"notes": ["DFT reaches this structure both by itself and after a learned potential has taken the relaxation's first steps. No distortion of lower symmetry was looked for, except any that an order of spins or orbitals brings, so the crystal may be unstable against one.", "Through its 6 O, Zn1 shares edges with 2 Mn, and corners with 6 As. Through its 4 O, Zn2 shares an edge with 1 Mn, and corners with 2 Mn and 4 As. Through its 4 O, Mn1 shares corners with 2 Zn, 4 Mn (Mn–O–Mn 100 to 121°) and 4 As. Through its 6 O, Mn2 shares edges with 2 Zn and 1 As, and corners with 1 Zn, 2 Mn (Mn–O–Mn 100 to 121°) and 4 As. Through its 4 O, As1 shares corners with 4 Zn and 3 Mn. Through its 4 O, As2 shares an edge with 1 Mn, and corners with 3 Zn and 3 Mn.", "No other structure of this formula was found to lie lower.", "Occupations of the d shells' natural orbitals, out of 1 for each spin, with U = 1.7 eV on Mn: Mn1, majority 1.00 × 3, 0.99, 0.97 and minority 0.12, 0.04, 0.03 × 2, 0.02; Mn2, majority 1.00 × 2, 0.99 × 3 and minority 0.10, 0.06, 0.04, 0.03 × 2."]}, "run_times": {"relaxation_and_ground_state": ["The learned potential PET-OMat, first guess at the structure, which DFT may not use (52 atoms): 28 s on 4 vCPUs (AMD EPYC).", "r²SCAN+U single point, 4 runs (52 atoms, spin-polarised): from 56 s (18 k-points) to 3.2 min (72 k-points) on 4 vCPUs, summing to 7.4 min.", "r²SCAN+U single point, 23 runs (spin-polarised): from 11 s (52 atoms, 18 k-points, light settings) to 6.9 min (104 atoms, 36 k-points) on 16 vCPUs, summing to 26 min.", "r²SCAN+U relaxation (52 atoms, 18 k-points, spin-polarised, 7 steps): 7 s on one H100 GPU.", "r²SCAN+U relaxation (52 atoms, 8 k-points, spin-polarised, 7 steps): 2.0 min on 4 vCPUs (Intel Xeon Platinum 8488C).", "r²SCAN+U single point with band energies, 2 runs (104 atoms, 36 k-points, spin-polarised): 10 s (bands at 11 k-points) and 14 s (bands at 29 k-points) on one H100 GPU.", "Together these used 7.5 vCPU-hours and 31 s of an H100."]}}